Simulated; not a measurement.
{"molecule": "Ir(OAc)", "what": "How (acetato)iridium ionises, takes up an electron and breaks into ions, in the gas", "formula": "C2H3IrO2", "ligands": {"OAc": "acetato"}, "about": "Each species is calculated as one molecule in vacuum, in its lowest form found. Molecules are chosen to fill series, and some have never been made.", "series": ["The ions of M(OAc), in the gas", "The ions of IrX, in the gas", "The ions of Ir(OAc)ₙ, in the gas", "Ions by the loss of OAc from M(OAc), in the gas", "Ions by the loss of X from IrX, in the gas", "Ions by the loss of OAc from Ir(OAc)ₙ, in the gas"], "method": {"program": "PySCF 2.15.1, with density fitting. Our own code converges most of its orbitals, by direct minimisation, moves the atoms, and does some of its sums in a faster order.", "structures": "Relaxed in ωB97X-D3(BJ) and def2-TZVP (def2-SVP on C and H past 12 atoms), with core potentials beyond Kr, and with diffuse s and p functions for an anion. Differences of its forces gave the harmonic vibrations. Hirshfeld's charges and spins rest on spherical, spin-restricted Hartree–Fock atoms in their ground configurations, with fractional fillings.", "search": "A neutral's shapes, conformers and spins were searched with the learned potential OrbMol-v2, and then with DFT. Each ion was relaxed in its likely spins, first in def2-SVP, from the neutral's structure, from forms that the potential proposed and, with up to 8 atoms, from stretched and bent ones. It's the lowest form that any start reached, even if its bonds changed. Other isomers weren't searched for, and may lie lower.", "energies": "Differences of single points on those structures, with all electrons and scalar relativity (X2C), in x2c-TZVPPall with diffuse s, p and d functions (on H, x2c-TZVPall with a diffuse s). Each electronic state is the lowest found in ωB97X-D3(BJ), and the other methods start from it. Open shells are unrestricted, and so is a singlet where that was found to lower it. The main method is ωB97M-V, whose VV10 term is added after convergence, and B2GP-PLYP is a double hybrid. Each species has the spin that is lowest in ωB97M-V, unless all three other functionals put another lower. PBE0, and r²SCAN more so, tend to spread a hole or an extra electron too widely, which makes such ions too stable. An anion counts only if it holds its electron, in ωB97M-V and at its own structure, since the energy of one that doesn't depends on the basis.", "CCSD(T)": "On BHandHLYP's determinant of the same state, in x2c-QZVPPall with diffuse s to f functions (on H, x2c-TZVPPall with diffuse s and p). The empty orbitals are cut to the natural ones with fillings over about 10⁻⁴, and MP2 adds the rest. The valence is correlated, with the outer core of groups 1 to 12 and the filled d shell of groups 13 and 14. It isn't extrapolated to a complete basis.", "shared_terms": "Every method's value includes the same spin–orbit shift, from two-component X2C with Boettger's screening, in a split-valence basis, with 30% exact and 70% non-collinear Slater exchange, whose spin part is scaled where a transition metal's spin would otherwise change. In tests that scaling itself lowered a state by up to 0.14 eV (2% of an ionisation energy), and which states had it isn't recorded. The shift can also miss much of a degenerate level's lowering, which matters most in small radicals of heavy metals. Adiabatic values and thresholds are for 0 K, with the same unscaled zero-point energies. Vertical ones have none. An affinity is positive where the anion lies below the neutral.", "neutrals_whose_search_was_refined_in_PBE0-D3(BJ)_in_dft": ["OAc"]}, "checks_against_measurements": ["On 24 measured vertical ionisation energies of transition metals' compounds (d⁰ and d¹⁰ halides and oxides, metallocenes and two carbonyls), ωB97M-V is off by a mean of 0.22 eV (2.3%), which passes the limit of 5% that was set beforehand, as do its trends. It had no case like this one, so this counts as unchecked.", "On 23 measured adiabatic ionisation energies of transition metals' compounds (small oxides, carbonyls, Cp compounds and three monofluorides), ωB97M-V is off by a mean of 0.22 eV (2.9%), which passes the limit of 5% that was set beforehand, as do its trends. It had no case like this one, so this counts as unchecked.", "On 36 measured adiabatic electron affinities of transition metals' compounds (mostly oxides and carbonyls, with only two halides), ωB97M-V is off by a mean of 0.20 eV (9.8%), which passes the limit of 12% that was set beforehand, as do its trends. It had no case like this one, so this counts as unchecked.", "On 14 measured vertical detachment energies (two thirds of them of metal halides' closed-shell anions), ωB97M-V is off by a mean of 0.13 eV (2.7%), but that is too few to judge. It gave no value for 1 more. Its mean signed error is -2.0%, and its largest is 0.22 eV. Its differences between related molecules are 17% off, and 5 of the 5 that are clearly not zero have the right sign. The other methods' mean errors are PBE0-D3(BJ) 11.1% on 14, r²SCAN-D4 15.0% on 14, B2GP-PLYP-D3(BJ) 5.4% on 14, CCSD(T) 1.2% on 14.", "On 16 measured thresholds of dissociative ionisation (of halomethanes, three hydrides and three carbonyls), ωB97M-V is off by a mean of 0.25 eV (2.1%), which passes the limit of 3% that was set beforehand, as do its trends. It had no case like this one, so this counts as unchecked.", "Vertical affinities and the other thresholds have no check of their own."], "check_of_the_search": "120 of these molecules, of up to 25 atoms, were drawn at random and calculated again from other starts, with twice the search. Of 63 main-group ones, 59 kept their ionisation energies and adiabatic affinity within 0.05 eV (about 0.5% of an ionisation energy), and in 1 a value changed by over 0.2 eV or only one search found the ion. Of 57 with a transition metal, 54 kept their ionisation energies and adiabatic affinity within 0.05 eV (about 0.5% of an ionisation energy), and in none a value changed by over 0.2 eV or only one search found the ion.", "check_in_a_second_code": "Psi4 1.11 repeated ωB97M-V's single points for 56 small molecules drawn at random, from its own first guess and with no search for the electronic state. Of 99 adiabatic ionisation energies and affinities, 88 agree within 0.02 eV (about 0.2% of an ionisation energy, or 1% of an affinity), and 9 differ by over 0.1 eV. In 8 of those Psi4's total energies are the higher, as they would be if it stopped in a higher state. The median difference is 0.3 meV. ", "doubts": ["Some of these results are doubtful; see the notes after them."], "ionisation": {"vertical_ionisation_energy": {"eV": {"ωB97M-V": 8.07, "PBE0-D3(BJ)": 8.06, "r²SCAN-D4": 8.06, "B2GP-PLYP-D3(BJ)": 8.15, "CCSD(T)": 8.08}, "agreement": "They agree on its sign, and span 0.09 eV (1% of ωB97M-V's).", "of_which_eV": {"spin–orbit": -0.08}}, "adiabatic_ionisation_energy": {"eV": {"ωB97M-V": 7.61, "PBE0-D3(BJ)": 7.57, "r²SCAN-D4": 7.63, "B2GP-PLYP-D3(BJ)": 7.64, "CCSD(T)": 7.65}, "agreement": "They agree on its sign, and span 0.08 eV (1% of ωB97M-V's).", "of_which_eV": {"zero-point": 0.02, "spin–orbit": 0.05}}, "the_ion's_relaxation_from_the_neutral's_structure_in_ωB97M-V_eV": -0.62, "the_orbital_that_is_emptied_in_ωB97M-V": {"percent_on": {"Ir 5d": 58, "O 2p": 25, "Ir 6s": 12, "beyond the free atoms' filled and partly filled shells": 4}, "rms_radius_Å": 1.6, "without_that_electron_it_is_a": "doublet"}}, "attachment": {"vertical_electron_affinity": {"eV": {"ωB97M-V": 1.13, "PBE0-D3(BJ)": 1.24, "r²SCAN-D4": 1.36, "B2GP-PLYP-D3(BJ)": 1.29, "CCSD(T)": 1.37}, "agreement": "They agree on its sign, and span 0.24 eV (21% of ωB97M-V's).", "of_which_eV": {"spin–orbit": -0.17}}, "adiabatic_electron_affinity": {"the_ion_is": "rearranged", "eV": {"ωB97M-V": 1.75, "PBE0-D3(BJ)": 1.84, "r²SCAN-D4": 1.89, "B2GP-PLYP-D3(BJ)": 1.84, "CCSD(T)": 1.95}, "agreement": "They agree on its sign, and span 0.20 eV (11% of ωB97M-V's).", "of_which_eV": {"zero-point": 0.01, "spin–orbit": 0.06}}, "anion's_vertical_detachment_energy": {"the_ion_is": "rearranged", "eV": {"ωB97M-V": 2.19, "PBE0-D3(BJ)": 2.21, "r²SCAN-D4": 2.21, "B2GP-PLYP-D3(BJ)": 2.23, "CCSD(T)": 2.46}, "agreement": "They agree on its sign, and span 0.27 eV (12% of ωB97M-V's).", "of_which_eV": {"spin–orbit": -0.17}}, "the_ion's_relaxation_from_the_neutral's_structure_in_ωB97M-V_eV": -0.38, "the_extra_electron's_orbital_in_the_relaxed_anion_in_ωB97M-V": {"percent_on": {"Ir 5d": 90, "O 2p": 8}, "rms_radius_Å": 1.3, "without_that_electron_it_is_a": "triplet"}, "notes": ["Ir(OAc)⁻ has 1 stretched or broken Ir–O bond (4.08 Å).", "A spectrum is unlikely to show the adiabatic value, since that form is so unlike the neutral, and a barrier may lie between them."]}, "breaking": {"a_threshold_is": "The least energy that an electron has to bring, for two parts at rest in their lowest forms. An ion can appear later than that, since no barrier or rate of breaking is calculated, and attachment happens only at the molecule's resonances, which aren't calculated either. A negative threshold means that the step gives out energy. To break a bond into neutrals or an ion pair, an electron usually has to excite the molecule first, which can take several eV more than the energy given. Only the breaks that are listed were calculated, and another, such as one within a ligand or the loss of H2 or HX, may need less.", "breaks": [{"parts": [{"species": "Ir", "name": "iridium atom", "spins": {"Ir": "quartet", "Ir⁺": "quintet", "Ir⁻": "triplet"}, "in_ωB97M-V_eV": {"adiabatic ionisation energy": 8.86, "adiabatic electron affinity": 1.39}}, {"species": "OAc", "name": "the neutral radical of the acetato ligand", "spins": {"OAc": "doublet", "OAc⁺": "singlet", "OAc⁻": "singlet"}, "in_ωB97M-V_eV": {"adiabatic ionisation energy, to OAc⁺ (rearranged)": 7.61, "adiabatic electron affinity": 3.23}, "notes": ["OAc⁺ has 1 stretched or broken C–C bond (2.47 Å) and 1 new C–O contact at a bonding distance (1.56 Å).", "In the search's def2-SVP, the lowest form with the neutral's bonds is a triplet 3.3 eV higher, which may not be a minimum."]}], "thresholds": [{"bond dissociation energy at 0 K": "Ir(OAc) → Ir + OAc", "eV": {"ωB97M-V": 3.27, "PBE0-D3(BJ)": 2.92, "r²SCAN-D4": 2.98, "B2GP-PLYP-D3(BJ)": 3.06, "CCSD(T)": 3.19}, "agreement": "They agree on its sign, and span 0.35 eV (11% of ωB97M-V's).", "of_which_eV": {"zero-point": -0.1, "spin–orbit": -0.12}}, {"dissociative ionisation": "e⁻ + Ir(OAc) → Ir⁺ + OAc + 2 e⁻", "eV": {"ωB97M-V": 12.13, "PBE0-D3(BJ)": 11.78, "r²SCAN-D4": 11.82, "B2GP-PLYP-D3(BJ)": 11.87, "CCSD(T)": 11.86}, "agreement": "They agree on its sign, and span 0.35 eV (3% of ωB97M-V's).", "of_which_eV": {"zero-point": -0.1, "spin–orbit": -0.06}, "dissociation_energy_of_Ir(OAc)⁺_into_these_in_ωB97M-V_eV": 4.52}, {"dissociative ionisation": "e⁻ + Ir(OAc) → Ir + OAc⁺ (rearranged) + 2 e⁻", "eV": {"ωB97M-V": 10.88, "PBE0-D3(BJ)": 10.8, "r²SCAN-D4": 11.0, "B2GP-PLYP-D3(BJ)": 10.68, "CCSD(T)": 10.84}, "agreement": "They agree on its sign, and span 0.32 eV (3% of ωB97M-V's).", "of_which_eV": {"zero-point": -0.01, "spin–orbit": -0.12}, "dissociation_energy_of_Ir(OAc)⁺_into_these_in_ωB97M-V_eV": 3.27}, {"dissociative attachment": "e⁻ + Ir(OAc) → Ir⁻ + OAc", "eV": {"ωB97M-V": 1.88, "PBE0-D3(BJ)": 1.51, "r²SCAN-D4": 1.39, "B2GP-PLYP-D3(BJ)": 1.56, "CCSD(T)": 1.54}, "agreement": "They agree on its sign, and span 0.49 eV (26% of ωB97M-V's).", "of_which_eV": {"zero-point": -0.1, "spin–orbit": 0.11}, "dissociation_energy_of_Ir(OAc)⁻_into_these_in_ωB97M-V_eV": 3.62}, {"dissociative attachment": "e⁻ + Ir(OAc) → Ir + OAc⁻", "eV": {"ωB97M-V": 0.04, "PBE0-D3(BJ)": -0.1, "r²SCAN-D4": 0.12, "B2GP-PLYP-D3(BJ)": -0.1, "CCSD(T)": -0.06}, "agreement": "They disagree on its sign, and span 0.22 eV.", "of_which_eV": {"zero-point": -0.07, "spin–orbit": -0.12}, "dissociation_energy_of_Ir(OAc)⁻_into_these_in_ωB97M-V_eV": 1.79}, {"ion pair": "e⁻ + Ir(OAc) → Ir⁺ + OAc⁻ + e⁻", "eV": {"ωB97M-V": 8.9, "PBE0-D3(BJ)": 8.76, "r²SCAN-D4": 8.96, "B2GP-PLYP-D3(BJ)": 8.71, "CCSD(T)": 8.61}, "agreement": "They agree on its sign, and span 0.35 eV (4% of ωB97M-V's).", "of_which_eV": {"zero-point": -0.07, "spin–orbit": -0.06}}]}], "notes": ["In ωB97M-V the lowest dissociative ionisation here is e⁻ + Ir(OAc) → Ir + OAc⁺ (rearranged) + 2 e⁻, at 10.88 eV. It's the lowest in the other methods too.", "Of the thresholds given, the lowest whose ion keeps its own bonds is e⁻ + Ir(OAc) → Ir⁺ + OAc + 2 e⁻, at 12.13 eV.", "In ωB97M-V the lowest dissociative attachment here is e⁻ + Ir(OAc) → Ir + OAc⁻, at 0.04 eV. It's the lowest in the other methods too."]}, "structures": [{"species": "Ir(OAc)", "spin": "triplet", "⟨S²⟩_in_ωB97M-V": 2.02, "spins_relaxed": ["singlet", "triplet", "quintet"], "electronic_energies_of_other_low_spins_over_this_one_eV": {"singlet": {"ωB97M-V": 0.08, "PBE0-D3(BJ)": 0.04, "r²SCAN-D4": -0.01, "B2GP-PLYP-D3(BJ)": 0.08, "note": "This is a mixture of spins (⟨S²⟩ is 0.64 in ωB97M-V), so the pure singlet's gap may differ much."}}, "starts_relaxed": {"by the learned potential": 78, "by DFT": 15}, "in_ωB97X-D3(BJ)": {"parts": [{"part": "Ir", "count": 1, "Hirshfeld_charge_e": 0.21, "Hirshfeld_spin": 1.84}, {"part": "OAc", "count": 1, "distances_Å": {"Ir–O": [2.053, 2.268]}, "Hirshfeld_charge_e": -0.21, "Hirshfeld_spin": 0.16}], "angles_degrees": {"O–Ir–O": [60]}, "zero_point_energy_eV": 1.389, "harmonic_wavenumbers_cm⁻¹": "25 141 159 321 468 625 702 975 1030 1080 1391 1462 1482 1501 1595 3087 3160 3194", "atoms_Å": "Ir 0.000 0.000 0.000; O -1.401 1.490 -0.980; C -0.436 1.782 -1.728; C -0.526 2.830 -2.794; O 0.671 1.159 -1.555; H -1.559 3.150 -2.921; H -0.127 2.437 -3.730; H 0.089 3.684 -2.501"}}, {"species": "Ir(OAc)⁺", "spin": "doublet", "⟨S²⟩_in_ωB97M-V": 0.75, "spins_relaxed": ["doublet", "quartet", "sextet"], "starts_relaxed": {"by the learned potential": 22, "by DFT": 6}, "in_ωB97X-D3(BJ)": {"parts": [{"part": "Ir", "count": 1, "Hirshfeld_charge_e": 0.77, "Hirshfeld_spin": 1.0}, {"part": "OAc", "count": 1, "distances_Å": {"Ir–O": [1.98, 1.98]}, "Hirshfeld_charge_e": 0.23, "Hirshfeld_spin": 0.0}], "angles_degrees": {"O–Ir–O": [65]}, "zero_point_energy_eV": 1.409, "harmonic_wavenumbers_cm⁻¹": "38 168 316 417 603 617 764 992 1008 1071 1393 1405 1459 1485 1552 3078 3158 3200", "atoms_Å": "Ir 0.000 0.000 0.000; O -1.201 1.302 -0.885; C -0.285 1.646 -1.722; C -0.450 2.671 -2.764; O 0.803 0.987 -1.517; H -1.509 2.863 -2.934; H 0.049 2.345 -3.678; H 0.036 3.588 -2.417"}}, {"species": "Ir(OAc)⁻", "spin": "doublet", "⟨S²⟩_in_ωB97M-V": 0.85, "spins_relaxed": ["doublet", "quartet"], "electronic_energies_of_other_low_spins_over_this_one_eV": {"quartet": {"ωB97M-V": 0.05, "PBE0-D3(BJ)": 0.02, "r²SCAN-D4": -0.02, "B2GP-PLYP-D3(BJ)": -0.03}}, "starts_relaxed": {"by the learned potential": 28, "by DFT": 8}, "in_ωB97X-D3(BJ)": {"parts": [{"part": "Ir", "count": 1, "Hirshfeld_charge_e": -0.42, "Hirshfeld_spin": 1.0}, {"part": "OAc", "count": 1, "distances_Å": {"Ir–O": [1.978, 4.079]}, "Hirshfeld_charge_e": -0.58, "Hirshfeld_spin": 0.0}], "angles_degrees": {"O–Ir–O": [14]}, "zero_point_energy_eV": 1.379, "harmonic_wavenumbers_cm⁻¹": "48 107 159 336 472 600 704 952 1026 1062 1348 1412 1465 1473 1714 3064 3138 3154", "atoms_Å": "Ir 0.000 0.000 0.000; O -0.094 0.640 -1.869; C 0.920 0.762 -2.671; C 2.292 0.385 -2.124; O 0.806 1.163 -3.825; H 2.275 -0.646 -1.763; H 2.526 1.013 -1.261; H 3.044 0.509 -2.904"}}], "notes_on_the_results": {"doubts": ["The singlet of Ir(OAc) lies too close to its triplet to be sure of its spin.", "The methods disagree on the spin of Ir(OAc)⁻: the quartet is lower in r²SCAN-D4 and B2GP-PLYP-D3(BJ), by up to 0.03 eV. The relaxed Ir(OAc)⁻ is taken as the doublet in every method.", "In the reference determinant of CCSD(T), Ir(OAc)⁻ is a mixture of spins (⟨S²⟩ is 0.99, against 0.75 for a pure doublet), which makes CCSD(T) and B2GP-PLYP-D3(BJ) less sure.", "The methods disagree on the spin of Ir⁺: the triplet is lower in ωB97M-V, by up to 0.13 eV. The relaxed Ir⁺ is taken as the quintet in every method.", "In the reference determinant of B2GP-PLYP-D3(BJ), Ir(OAc)⁺ at the neutral's structure is a mixture of spins (⟨S²⟩ is 1.02, against 0.75 for a pure doublet), which makes B2GP-PLYP-D3(BJ) less sure.", "The lowest state of Ir(OAc)⁺ at the neutral's structure differs from the neutral's by more than one electron's orbital, so a spectrum's first strong band may be another's."]}, "run_times": ["search over shapes, conformers and spins, with the learned potential OrbMol-v2 (8 atoms): 48 s on 4 vCPUs (AMD EPYC).", "ωB97X-D3(BJ) relaxations of a neutral species, with its vibrations, and its single points in four functionals and with spin–orbit coupling, and its ions at that structure, its Hartree–Fock orbitals and its dipole in small fields, in PySCF (8 atoms): 2,453 s on 8 vCPUs (AMD EPYC).", "CCSD(T) in a quadruple-zeta basis, in PySCF, 6 runs (8 atoms): 953 to 1,544 s each on 16 vCPUs (AMD EPYC, Intel Xeon).", "search over the ions' shapes, conformers and spins, with the learned potential OrbMol-v2, 2 runs (7 to 8 atoms): 31 to 53 s each on 4 vCPUs (AMD EPYC).", "ωB97X-D3(BJ) relaxations of a cation, with its vibrations, and its single points in four functionals and with spin–orbit coupling, in PySCF (8 atoms): 792 s on 8 vCPUs (AMD EPYC).", "ωB97X-D3(BJ) relaxations of an anion, with its vibrations, and its single points in four functionals and with spin–orbit coupling, in PySCF (8 atoms): 1,849 s on 8 vCPUs (AMD EPYC).", "ωB97X-D3(BJ) relaxations of a neutral species, with its vibrations, and its single points in four functionals and with spin–orbit coupling, and its ions at that structure, its Hartree–Fock orbitals and its dipole in small fields, in PySCF, 2 runs (1 to 7 atoms): 168 to 346 s each on 4 vCPUs (AMD EPYC).", "CCSD(T) in a quadruple-zeta basis, in PySCF, 3 runs (1 atoms): 50 to 87 s each on 4 vCPUs (AMD EPYC).", "ωB97X-D3(BJ) relaxations of a cation, with its vibrations, and its single points in four functionals and with spin–orbit coupling, in PySCF, 2 runs (1 to 7 atoms): 110 to 206 s each on 4 vCPUs (AMD EPYC).", "ωB97X-D3(BJ) relaxations of an anion, with its vibrations, and its single points in four functionals and with spin–orbit coupling, in PySCF, 2 runs (1 to 7 atoms): 156 to 265 s each on 4 vCPUs (AMD EPYC, Intel Xeon).", "CCSD(T) in a quadruple-zeta basis, in PySCF, 3 runs (7 atoms): 28 to 250 s each on 8 vCPUs (AMD EPYC)."]}